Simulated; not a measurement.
{"series": "Capture at the levels of S_C–V_Si in 4H-SiC", "what_changes": "the charge", "about": "These values are gathered from the members' own records, and the series may have further members that aren't given here. A pair of members is compared in the methods that have both. The methods disagree on it if two put it in opposite orders, each by more than any stated margin, and it's otherwise too close to tell if one is within that margin. Signs are counted likewise. A percentage is null where the mean size is within the margin. Agreement between methods doesn't show that they're right.", "quantities": [{"quantity": "the level above the valence band, in eV", "methods_and_checks": ["DFT, in supercells of 120 to 224 sites, with the screened hybrid HSE06, r²SCAN with 1/ε∞ of exact exchange (DD-r²SCAN), the middle-range hybrid HISS and plain r²SCAN. Each has its own band edges and its own curves, along the line between the two charges' minima. A small v is a vacancy. HSE06's levels passed their lab check, missing 55 measured ones, mostly in Si, Ge and GaN, by 0.13 eV on average (10% of the gap), while HISS's and r²SCAN's failed it. HSE06's differences within a host missed by 0.14 eV, nearly their own mean size, its only three in oxides were about 0.4 eV too shallow, and no gate oxide or silicon nitride was checked."], "members": [{"member": "(+3/+2)", "note": "It lies on the quasi-cubic site of C and the quasi-cubic site of Si.", "DD-r²SCAN": 0.32, "r²SCAN": 0.11}, {"member": "(+2/+1)", "note": "It lies on the quasi-cubic site of C and the quasi-cubic site of Si. Its own record has further notes.", "HSE06": 0.95, "DD-r²SCAN": 1.03, "HISS": 0.98, "r²SCAN": 0.72}, {"member": "(+1/0)", "note": "It lies on the quasi-cubic site of C and the quasi-cubic site of Si.", "HSE06": 2.8, "DD-r²SCAN": 2.94, "HISS": 3.06, "r²SCAN": 2.44}]}, {"quantity": "the mean of the two charges' relaxation energies, in eV", "methods_and_checks": ["DFT, in supercells of 120 to 224 sites, with the screened hybrid HSE06, r²SCAN with 1/ε∞ of exact exchange (DD-r²SCAN), the middle-range hybrid HISS and plain r²SCAN. Each has its own band edges and its own curves, along the line between the two charges' minima. A small v is a vacancy. These missed their lab check: 20 in HSE06, mostly in GaN, were too large by 0.17 eV on average (53% of their mean), as an offset and not a factor, though changes within a host were good to 28%."], "members": [{"member": "(+3/+2)", "note": "It lies on the quasi-cubic site of C and the quasi-cubic site of Si.", "HSE06": 0.45, "DD-r²SCAN": 0.46, "HISS": 0.5, "r²SCAN": 0.4}, {"member": "(+2/+1)", "note": "It lies on the quasi-cubic site of C and the quasi-cubic site of Si. Its own record has further notes.", "HSE06": 0.44, "DD-r²SCAN": 0.44, "HISS": 0.49, "r²SCAN": 0.4}, {"member": "(+1/0)", "note": "It lies on the quasi-cubic site of C and the quasi-cubic site of Si.", "HSE06": 0.31, "DD-r²SCAN": 0.33, "HISS": 0.39, "r²SCAN": 0.22}], "agreement": {"margin": 0.03, "all methods": {"on_each_member's_sign": {"agree": 3, "disagree": 0}, "on_each_pair's_order": {"disagree": 0}}, "DD-r²SCAN against HSE06": {"on_each_member's_sign": {"agree": 3, "disagree": 0}, "on_each_pair's_order": {"disagree": 0}, "mean_difference": 0.01, "mean_absolute_difference_as_percent_of_the_mean_size": 2.5, "mean_absolute_difference_in_changes_between_members_as_percent_of_their_mean_size": 14.3}, "HISS against HSE06": {"on_each_member's_sign": {"agree": 3, "disagree": 0}, "on_each_pair's_order": {"disagree": 0}, "mean_difference": 0.06, "mean_absolute_difference_as_percent_of_the_mean_size": 15.0, "mean_absolute_difference_in_changes_between_members_as_percent_of_their_mean_size": 21.4}, "r²SCAN against HSE06": {"on_each_member's_sign": {"agree": 3, "disagree": 0}, "on_each_pair's_order": {"disagree": 0}, "mean_difference": -0.06, "mean_absolute_difference_as_percent_of_the_mean_size": 15.0, "mean_absolute_difference_in_changes_between_members_as_percent_of_their_mean_size": 35.7}}}, {"quantity": "the classical barrier to capturing an electron, in eV, where the level is in the gap and the curves give one under 2.5", "methods_and_checks": ["DFT, in supercells of 120 to 224 sites, with the screened hybrid HSE06, r²SCAN with 1/ε∞ of exact exchange (DD-r²SCAN), the middle-range hybrid HISS and plain r²SCAN. Each has its own band edges and its own curves, along the line between the two charges' minima. A small v is a vacancy. These missed their lab check: half of 16 in HSE06 were 0.12 to 2.3 eV where the measured activation energy is under 0.09, so a high one doesn't show that the real capture is slow."], "members": [{"member": "(+3/+2)", "note": "It lies on the quasi-cubic site of C and the quasi-cubic site of Si. HSE06's is over 2.5."}, {"member": "(+2/+1)", "note": "It lies on the quasi-cubic site of C and the quasi-cubic site of Si. Its own record has further notes. HSE06's and r²SCAN's rest on an extended curve."}, {"member": "(+1/0)", "note": "It lies on the quasi-cubic site of C and the quasi-cubic site of Si. HSE06's, DD-r²SCAN's, HISS's and r²SCAN's rest on an extended curve.", "HSE06": 0.0, "DD-r²SCAN": 0.05, "HISS": 0.05, "r²SCAN": 0.0}]}, {"quantity": "the classical barrier to capturing a hole, in eV, where the level is in the gap and the curves give one under 2.5", "methods_and_checks": ["DFT, in supercells of 120 to 224 sites, with the screened hybrid HSE06, r²SCAN with 1/ε∞ of exact exchange (DD-r²SCAN), the middle-range hybrid HISS and plain r²SCAN. Each has its own band edges and its own curves, along the line between the two charges' minima. A small v is a vacancy. These missed their lab check: half of 16 in HSE06 were 0.12 to 2.3 eV where the measured activation energy is under 0.09, so a high one doesn't show that the real capture is slow."], "members": [{"member": "(+3/+2)", "note": "It lies on the quasi-cubic site of C and the quasi-cubic site of Si.", "HSE06": 0.03, "DD-r²SCAN": 0.01, "HISS": 0.07, "r²SCAN": 0.06}, {"member": "(+2/+1)", "note": "It lies on the quasi-cubic site of C and the quasi-cubic site of Si. Its own record has further notes. HSE06's, DD-r²SCAN's, HISS's and r²SCAN's rest on an extended curve.", "r²SCAN": 0.07}, {"member": "(+1/0)", "note": "It lies on the quasi-cubic site of C and the quasi-cubic site of Si. HSE06's is over 2.5."}]}]}